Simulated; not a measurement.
{"material": "amorphous Si₃₉Se₆₁", "family": "infrared chalcogenide glasses", "design": {"base": "Se", "second": "Si", "second_percent": 39, "third": null, "third_percent": 0, "fourth": null, "fourth_percent": 0}, "nominal_atomic_percent": {"Se": 61.0, "Si": 39.0}, "method": "One cell of this glass, which learned potentials quenched from the melt and DFT then relaxed. One cell's values scatter about the glass's. The melts were cooled under a load, which was chosen to bring six trial glasses near their measured densities. So fast a quench leaves more disorder than a real glass has, and the composition may really crystallise or unmix. VASP then calculated the cells in r²SCAN+rVV10 at one k-point, without spin. A cell counts as relaxed if no force is over 0.15 eV/Å. A learned potential proposes how the ions follow a strain or a field, and directions in which it slides are pinned. That can leave one cell's modulus a fifth too high. The moduli are Voigt's averages, an upper bound. Neighbours are counted within 0.4 Å of the sum of their covalent radii but not across four-membered rings, and their means are over the atoms. The mean bond length averages each kind of bond's median. The formation energy is from the elements' crystals and molecules, whose runs had their own cutoff and k-meshes, with no correction. The electrons' responses are plain r²SCAN's. The spectrum is of independent electrons on a finer mesh, with the empty bands raised by HSE06's shift. Tauc's line is fitted where α is 100,000 to 400,000 per cm. The index is at 1550 nm, from that spectrum alone. The index leaves out the defects' absorption, below the Tauc gap or under 0.25 eV in r²SCAN. A nearly gapless cell's index can be a fifth from the others'.", "check_against_measurements": {"summary": "Against measurements on chalcogenide films and glasses, this method's mean error, and its root-mean-square error in a change, were: density 3% low and 4% (32 cases, and 1 with no value); Young's modulus 14% low and 20% (32 cases); index 7% high and 11% (18 cases); dielectric constant κ 4% high and 24% (8 cases, and 2 with no value); Tauc gap 22% low and 29% (27 cases). Over amorphous materials of all sorts, they were 1% high and 2% for 50 bond lengths, and 1% high and 13% for 53 coordination numbers. Between like materials the Tauc gap did no better than predicting no change. There were too few cases to judge dielectric constant κ. No formation energy or thermal conductivity was compared.", "properties": {"density": {"bar": "met", "least_change_taken_as_resolved": "10%"}, "Young's modulus": {"bar": "missed, with an error in a change of 20%, against a bar of 13% and 44% for predicting no change", "least_change_taken_as_resolved": "22%"}, "refractive index": {"bar": "missed, with an error in a change of 11%, against a bar of 3.5% and 22% for predicting no change", "least_change_taken_as_resolved": "13%"}, "mean bond length": {"bar": "missed, with an error in a change of 2.7% among films, against a bar of 2% and 22% for predicting no change", "least_change_taken_as_resolved": "4%"}, "mean coordination number": {"bar": "missed, with an error in a change of 13% (15% among films), against a bar of 10% and 69% for predicting no change", "least_change_taken_as_resolved": "17%"}}, "failed": {"Tauc gap, between like materials": "an error in a change of 29%, against a bar of 9% and 24% for predicting no change"}}, "atoms_in_the_cell": {"Se": 61, "Si": 39}, "density_g_per_cm3": 3.262, "youngs_modulus_gpa": 19.358, "mean_coordination": 2.78, "mean_bond_length_angstrom": 2.3, "formation_energy_ev_per_atom": -0.349, "static_dielectric_constant": 6.378, "refractive_index": 2.224, "tauc_gap_ev": 2.485, "bulk_modulus_gpa": 14.962, "shear_modulus_gpa": 7.536, "electronic_dielectric_constant": 4.969, "hse06_gap_between_levels_at_gamma_ev": 1.657, "failures": [], "structure_from_the_learned_potential": {"cubic_cell_side_angstrom": 14.386, "positions_angstrom": {"Se": [[5.297, 2.727, 8.938], [10.246, 10.946, 9.883], [5.254, 2.451, 1.629], [13.741, 10.362, 1.145], [2.291, 10.78, 8.078], [1.216, 3.971, 9.416], [1.135, 8.037, 3.974], [10.223, 9.051, 1.984], [7.621, 9.191, 7.684], [8.171, 2.976, 6.49], [3.381, 13.063, 2.916], [10.654, 9.489, 5.684], [8.369, 8.189, 11.212], [3.78, 10.404, 12.903], [8.497, 6.347, 5.297], [4.057, 6.552, 13.829], [7.31, 13.771, 8.327], [8.024, 0.473, 1.548], [12.357, 2.093, 10.279], [6.395, 5.71, 2.302], [6.701, 0.04, 4.666], [0.005, 14.104, 1.327], [11.181, 7.803, 8.68], [6.951, 11.449, 11.178], [7.101, 9.238, 3.987], [10.866, 0.192, 7.125], [9.343, 13.983, 12.289], [5.386, 11.512, 6.116], [3.623, 3.312, 12.379], [12.716, 2.907, 3.324], [13.043, 6.606, 1.367], [0.676, 4.73, 5.589], [4.619, 2.99, 5.47], [12.1, 6.477, 4.946], [6.693, 4.917, 11.887], [11.302, 13.588, 0.678], [6.743, 9.032, 14.276], [0.902, 8.49, 13.29], [3.09, 0.4, 14.224], [12.95, 11.25, 7.572], [13.915, 9.682, 10.541], [3.425, 6.149, 9.735], [11.432, 8.839, 13.124], [8.637, 2.362, 10.059], [1.835, 2.353, 2.961], [3.488, 9.001, 1.917], [4.471, 6.738, 5.03], [0.164, 1.114, 7.749], [3.635, 14.326, 7.253], [5.722, 0.575, 11.643], [13.119, 5.916, 11.623], [6.359, 12.715, 0.027], [4.803, 7.887, 10.544], [9.756, 12.455, 3.92], [0.237, 7.83, 7.587], [1.366, 0.466, 11.172], [11.608, 3.604, 6.94], [7.344, 5.766, 8.535], [0.297, 13.672, 5.113], [10.072, 2.82, 14.342], [0.018, 2.999, 13.517]], "Si": [[7.14, 13.372, 12.385], [1.925, 1.895, 12.894], [11.208, 13.955, 2.96], [6.603, 7.036, 4.261], [2.312, 4.829, 11.282], [0.693, 6.663, 0.289], [14.304, 6.92, 5.539], [0.605, 10.219, 4.606], [13.198, 10.949, 3.272], [13.36, 8.129, 12.131], [9.056, 2.507, 1.984], [10.673, 1.823, 3.591], [9.294, 8.957, 9.267], [2.101, 0.295, 1.9], [12.111, 9.852, 9.173], [12.889, 4.358, 5.057], [3.892, 3.248, 3.29], [8.568, 8.628, 5.662], [0.419, 10.051, 6.954], [12.39, 1.605, 8.071], [9.64, 0.545, 14.336], [10.148, 2.008, 5.908], [13.434, 13.268, 3.252], [10.926, 10.484, 3.632], [7.016, 3.949, 9.85], [0.27, 1.97, 9.889], [3.232, 12.168, 6.524], [6.737, 1.134, 9.676], [4.49, 8.74, 14.278], [12.205, 8.708, 0.871], [0.558, 5.18, 12.842], [1.969, 12.189, 4.542], [6.695, 2.315, 4.86], [7.01, 3.372, 2.754], [6.77, 6.739, 10.514], [2.843, 6.851, 1.397], [5.994, 10.865, 13.145], [4.072, 5.604, 3.051], [5.741, 13.692, 6.653]]}}, "structure_relaxed_by_dft": {"cubic_cell_side_angstrom": 14.438, "positions_angstrom": {"Se": [[5.343, 2.705, 8.976], [10.268, 10.95, 9.94], [5.596, 2.706, 1.667], [13.821, 10.413, 1.17], [2.177, 10.892, 8.162], [1.229, 4.013, 9.509], [1.05, 8.105, 3.967], [10.282, 9.168, 1.971], [7.687, 9.172, 7.694], [8.242, 2.79, 6.562], [3.353, 13.114, 2.962], [10.743, 9.4, 5.688], [8.376, 8.21, 11.231], [3.692, 10.466, 12.789], [8.36, 6.374, 5.104], [3.891, 6.614, 13.784], [7.375, 13.81, 8.377], [8.058, 0.215, 1.573], [12.47, 2.044, 10.344], [6.125, 6.416, 1.972], [6.722, 14.307, 4.725], [0.011, 14.308, 1.428], [11.201, 7.808, 8.707], [6.92, 11.501, 11.122], [7.193, 9.469, 4.051], [11.046, 0.12, 7.203], [9.389, 13.885, 12.385], [5.346, 11.45, 6.339], [3.643, 3.378, 12.48], [12.774, 2.81, 3.396], [13.029, 6.669, 1.333], [0.69, 4.767, 5.594], [4.819, 2.984, 5.411], [12.114, 6.407, 4.945], [6.726, 4.936, 11.903], [11.368, 13.412, 0.762], [6.604, 9.07, 14.225], [0.831, 8.553, 13.315], [3.116, 0.443, 14.331], [12.923, 11.272, 7.57], [13.933, 9.663, 10.522], [3.379, 6.201, 9.802], [11.475, 8.985, 13.157], [8.674, 2.343, 10.148], [2.025, 2.491, 2.952], [3.237, 9.121, 1.739], [4.465, 6.924, 4.975], [0.274, 1.148, 7.823], [3.68, 14.382, 7.265], [5.763, 0.572, 11.689], [13.119, 5.935, 11.689], [6.251, 12.721, 14.375], [4.845, 7.891, 10.545], [9.881, 12.453, 4.101], [0.163, 7.872, 7.575], [1.439, 0.514, 11.275], [11.695, 3.533, 6.991], [7.4, 5.734, 8.532], [0.275, 13.692, 5.189], [10.151, 2.587, 0.121], [0.019, 3.044, 13.59]], "Si": [[7.156, 13.387, 12.405], [1.961, 1.949, 13.006], [11.266, 13.933, 3.027], [6.529, 7.265, 4.039], [2.308, 4.874, 11.384], [0.632, 6.727, 0.266], [14.3, 6.929, 5.526], [0.605, 10.279, 4.637], [13.283, 11.013, 3.288], [13.357, 8.163, 12.157], [8.991, 2.26, 2.125], [10.716, 1.725, 3.646], [9.312, 8.962, 9.293], [2.153, 0.406, 1.976], [12.114, 9.865, 9.182], [12.958, 4.303, 5.086], [4.146, 3.393, 3.242], [8.599, 8.6, 5.629], [0.365, 10.102, 6.976], [12.523, 1.567, 8.127], [9.698, 0.346, 0.038], [10.234, 1.927, 5.969], [13.501, 13.336, 3.288], [11.023, 10.493, 3.699], [7.065, 3.934, 9.881], [0.326, 1.987, 9.967], [3.229, 12.216, 6.616], [6.776, 1.113, 9.723], [4.343, 8.809, 14.215], [12.249, 8.792, 0.854], [0.531, 5.222, 12.899], [1.988, 12.254, 4.617], [6.891, 2.192, 4.76], [7.364, 3.654, 3.002], [6.814, 6.724, 10.502], [2.742, 6.896, 1.368], [5.909, 10.9, 13.063], [4.124, 5.776, 2.985], [5.791, 13.666, 6.707]]}}, "run_times": ["melt and quench on a learned NEP in LAMMPS, and an anneal on PET-MAD-S 1.6, 6 runs (100 atoms): 1,031 to 1,505 s each on 4 vCPUs (AMD EPYC).", "r²SCAN+rVV10 relaxation in VASP, 6 runs (100 atoms): 399 to 1,970 s each on 16 vCPUs (AMD EPYC, Intel Xeon).", "r²SCAN response to a field in VASP, 4 runs (100 atoms): 1,437 to 5,219 s each on 16 vCPUs (AMD EPYC, Intel Xeon).", "r²SCAN+rVV10 force constants in VASP, 4 runs (100 atoms): 673 to 1,592 s each on 16 vCPUs (AMD EPYC, Intel Xeon).", "r²SCAN+rVV10 elastic constants in VASP, 6 runs (100 atoms): 1,010 to 1,741 s each on 16 vCPUs (AMD EPYC).", "HSE06 levels in VASP, 4 runs (100 atoms): 133 to 273 s each on 16 vCPUs (AMD EPYC).", "r²SCAN optical spectrum in VASP, 4 runs (100 atoms): 371 to 1,166 s each on 16 vCPUs (AMD EPYC)."]}